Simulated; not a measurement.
{"material": "amorphous Lu₂Zr₂O₇ on SiGe", "family": "amorphous insulators on silicon, germanium and other cubic channels", "design": {"channel": "SiGe", "host": "Lu", "guest": "Zr", "share": 0.5, "nitrogen": 0}, "what": "one cell of amorphous Lu₂Zr₂O₇", "formula": "Lu18Zr18O63", "method": "Quenched from the melt with the learned potential PET-MAD, which also gave the vibrations, and relaxed with its cell in r²SCAN (our DFT code). The gap with vibrations is from one snapshot, so its difference from the gap at rest is noisy. A gap is at Γ. It passes over one filled level for every 20 anions, and up to as many empty ones that are spread over fewer than ten atoms. The optical permittivity is from r²SCAN in VASP.", "check_against_measurements": {"summary": "This method failed its check, against internal photoemission from one group on 12 channels and photoemission from seven groups on silicon. Between channels, a change in the insulator's conduction edge over the channel's valence edge was 0.68 eV off (root mean square), where 0.5 was allowed and predicting no change gives 0.70. A change of insulator was 0.69 eV off for electrons, against 0.64, and 0.87 for holes, against 0.92. Without silica, both were about twice as far off as predicting no change. Against internal photoemission, the conduction edges of insulators other than silica lay 0.5 eV too low on silicon, on average, and 0.5 eV too high on germanium. Barriers for holes were 0.7 eV too high on average, and Al₂O₃'s and HfO₂'s on silicon 0.9 to 2.3 eV too high. Nine of the alloy channels weren't compared, SiGe among them. The channel's gap, which the barrier for electrons subtracts, is unchecked, as are the density, the permittivity and the bonds.", "properties": {}}, "caveats": ["By our own rule, a cell is partly crystallised if its cations' strongest Bragg peak is over half a perfect crystal's. Glassy ones have 0.15 to 0.4 of it, and some lie between.", "The hybrid's gaps of these glasses can miss those of real films by about 2 eV either way. Silica's is 9.9 eV against a measured 8.9 (Afanas'ev and Stesmans, 2000)."], "quench_ps": 13.8, "partly_crystallised": false, "density_g_cm3": 7.149, "optical_permittivity_zz": 3.969, "gap_ev": {"r2scan": 4.257, "hse06": 5.412, "dielectric_dependent_pbe0": 6.194, "dielectric_dependent_pbe0_with_vibrations": 5.706}, "cations": {"Lu": {"anions_around": 6.389, "median_bond_angstrom": 2.237}, "Zr": {"anions_around": 6.111, "median_bond_angstrom": 2.115}}, "largest_force_left_ev_angstrom": 0.043, "structure_from_learned_potential": {"lattice_angstrom": [[11.039, 0.0, 0.0], [0.0, 11.039, 0.0], [0.0, 0.0, 11.039]], "sites_fractional": [["Lu", 0.4241, 0.0944, 0.7719], ["Lu", 0.6448, 0.8783, 0.9907], ["Lu", 0.8311, 0.5545, 0.6995], ["Zr", 0.3909, 0.6039, 0.3436], ["Zr", 0.6529, 0.344, 0.7039], ["O", 0.2746, 0.2006, 0.6901], ["O", 0.0938, 0.3786, 0.9398], ["Lu", 0.7454, 0.4863, 0.1104], ["O", 0.789, 0.2954, 0.0887], ["O", 0.5682, 0.4128, 0.0545], ["O", 0.2752, 0.2946, 0.4584], ["O", 0.2482, 0.1628, 0.2449], ["O", 0.9499, 0.3487, 0.4342], ["Lu", 0.1048, 0.5632, 0.1741], ["O", 0.0879, 0.5084, 0.3716], ["O", 0.4969, 0.1482, 0.1963], ["O", 0.3694, 0.4822, 0.7905], ["O", 0.0132, 0.1605, 0.7162], ["Zr", 0.0989, 0.9203, 0.0541], ["O", 0.4948, 0.0717, 0.9435], ["Zr", 0.3931, 0.4363, 0.0975], ["O", 0.7087, 0.0509, 0.081], ["Lu", 0.6621, 0.0762, 0.503], ["O", 0.441, 0.4045, 0.2855], ["Zr", 0.3484, 0.3638, 0.627], ["O", 0.9606, 0.5946, 0.5589], ["Zr", 0.1628, 0.0765, 0.611], ["Zr", 0.1447, 0.5703, 0.541], ["O", 0.3496, 0.2751, 0.0283], ["O", 0.5477, 0.9885, 0.6614], ["O", 0.8403, 0.7447, 0.7346], ["O", 0.2546, 0.8161, 0.9435], ["O", 0.1726, 0.4383, 0.6681], ["O", 0.9099, 0.578, 0.2149], ["O", 0.693, 0.8251, 0.2522], ["Zr", 0.9267, 0.2633, 0.594], ["Zr", 0.6832, 0.852, 0.7115], ["O", 0.0647, 0.166, 0.4837], ["O", 0.0118, 0.236, 0.2115], ["O", 0.7634, 0.8987, 0.5457], ["Zr", 0.1843, 0.8135, 0.7665], ["O", 0.7529, 0.4493, 0.5503], ["O", 0.4479, 0.6169, 0.1582], ["O", 0.2457, 0.9012, 0.1744], ["Lu", 0.6093, 0.2198, 0.0153], ["Lu", 0.4061, 0.8722, 0.573], ["Zr", 0.8614, 0.1319, 0.1645], ["O", 0.7588, 0.2022, 0.6121], ["Lu", 0.925, 0.7033, 0.9287], ["O", 0.3165, 0.5252, 0.4921], ["O", 0.345, 0.7234, 0.7106], ["Lu", 0.1526, 0.2417, 0.0676], ["O", 0.0283, 0.8765, 0.8892], ["O", 0.5712, 0.7339, 0.5995], ["O", 0.5377, 0.2266, 0.4508], ["O", 0.785, 0.7591, 0.0403], ["O", 0.289, 0.9597, 0.7192], ["Zr", 0.6462, 0.7685, 0.419], ["Zr", 0.498, 0.6154, 0.7312], ["Zr", 0.1131, 0.2978, 0.3508], ["O", 0.3815, 0.7689, 0.4107], ["O", 0.0947, 0.6437, 0.8051], ["O", 0.2645, 0.5637, 0.0167], ["O", 0.0437, 0.7363, 0.0874], ["O", 0.6553, 0.517, 0.7765], ["Lu", 0.605, 0.4176, 0.4235], ["Zr", 0.1933, 0.4996, 0.8513], ["Lu", 0.6087, 0.9959, 0.242], ["O", 0.8646, 0.5176, 0.9507], ["O", 0.4941, 0.2628, 0.7166], ["O", 0.7434, 0.4387, 0.2988], ["O", 0.206, 0.396, 0.1958], ["O", 0.051, 0.9298, 0.6662], ["O", 0.9535, 0.9661, 0.1562], ["O", 0.9045, 0.382, 0.7298], ["O", 0.7567, 0.0964, 0.3207], ["O", 0.5508, 0.9372, 0.4197], ["O", 0.7492, 0.9603, 0.8396], ["Lu", 0.9462, 0.8, 0.543], ["Lu", 0.3628, 0.0546, 0.0864], ["Lu", 0.2023, 0.8521, 0.3619], ["Zr", 0.8813, 0.5176, 0.3908], ["O", 0.5781, 0.7594, 0.8388], ["O", 0.194, 0.0664, 0.9947], ["O", 0.8133, 0.6953, 0.4154], ["O", 0.9524, 0.1426, 0.9798], ["O", 0.1561, 0.7486, 0.5598], ["O", 0.0136, 0.829, 0.3662], ["Lu", 0.8971, 0.3248, 0.9158], ["Lu", 0.883, 0.7831, 0.2216], ["O", 0.2676, 0.9903, 0.4823], ["Lu", 0.93, 0.0275, 0.8249], ["O", 0.7111, 0.2672, 0.8571], ["Zr", 0.3957, 0.232, 0.3307], ["Zr", 0.3381, 0.7513, 0.0933], ["O", 0.5692, 0.6062, 0.3818], ["O", 0.2394, 0.6786, 0.2478], ["O", 0.5126, 0.4585, 0.6005], ["O", 0.4768, 0.8802, 0.1051]]}, "structure_after_r2scan": {"lattice_angstrom": [[11.017, -0.131, 0.163], [-0.131, 10.966, 0.017], [0.163, 0.017, 11.155]], "sites_fractional": [["Lu", 0.4228, 0.0932, 0.7741], ["Lu", 0.6467, 0.8768, 0.9884], ["Lu", 0.8308, 0.5553, 0.6997], ["Zr", 0.3907, 0.6052, 0.3398], ["Zr", 0.6517, 0.3422, 0.7047], ["O", 0.2727, 0.2001, 0.6921], ["O", 0.0928, 0.384, 0.9437], ["Lu", 0.7471, 0.4838, 0.1156], ["O", 0.7906, 0.295, 0.0881], ["O", 0.5699, 0.4103, 0.0618], ["O", 0.2715, 0.2908, 0.4627], ["O", 0.2448, 0.1659, 0.2491], ["O", 0.9499, 0.3444, 0.4352], ["Lu", 0.1061, 0.5629, 0.1748], ["O", 0.0894, 0.5089, 0.3718], ["O", 0.4951, 0.1452, 0.2004], ["O", 0.3686, 0.4779, 0.7919], ["O", 0.0147, 0.1626, 0.716], ["Zr", 0.1015, 0.9179, 0.053], ["O", 0.4949, 0.0728, 0.9425], ["Zr", 0.3924, 0.434, 0.1003], ["O", 0.7078, 0.049, 0.0803], ["Lu", 0.6636, 0.0784, 0.4995], ["O", 0.4381, 0.4008, 0.2874], ["Zr", 0.3449, 0.3649, 0.6279], ["O", 0.9614, 0.5958, 0.5574], ["Zr", 0.1652, 0.0782, 0.6065], ["Zr", 0.1467, 0.5712, 0.5409], ["O", 0.3505, 0.2728, 0.0286], ["O", 0.5487, 0.9895, 0.6614], ["O", 0.8388, 0.7472, 0.7338], ["O", 0.2554, 0.8171, 0.9417], ["O", 0.1724, 0.4426, 0.6707], ["O", 0.912, 0.5763, 0.2174], ["O", 0.6975, 0.8253, 0.2574], ["Zr", 0.9283, 0.2609, 0.5954], ["Zr", 0.6823, 0.8556, 0.7103], ["O", 0.0613, 0.1602, 0.4829], ["O", 0.0109, 0.2339, 0.2125], ["O", 0.7653, 0.9, 0.5438], ["Zr", 0.1839, 0.8137, 0.767], ["O", 0.7512, 0.4504, 0.5502], ["O", 0.448, 0.6172, 0.156], ["O", 0.2458, 0.9025, 0.1702], ["Lu", 0.6102, 0.219, 0.0177], ["Lu", 0.4068, 0.8716, 0.5702], ["Zr", 0.8607, 0.1304, 0.1622], ["O", 0.7581, 0.2005, 0.6137], ["Lu", 0.9232, 0.7035, 0.9293], ["O", 0.3165, 0.5237, 0.4891], ["O", 0.3407, 0.7186, 0.7121], ["Lu", 0.1495, 0.2431, 0.0649], ["O", 0.0309, 0.878, 0.8899], ["O", 0.5702, 0.7358, 0.6], ["O", 0.5369, 0.2268, 0.4535], ["O", 0.7832, 0.759, 0.043], ["O", 0.2887, 0.9599, 0.7124], ["Zr", 0.6515, 0.7682, 0.4232], ["Zr", 0.4965, 0.6133, 0.7305], ["Zr", 0.1142, 0.2928, 0.3493], ["O", 0.3774, 0.7684, 0.4102], ["O", 0.0894, 0.6444, 0.8071], ["O", 0.2686, 0.5665, 0.015], ["O", 0.0428, 0.7339, 0.0849], ["O", 0.6514, 0.517, 0.7745], ["Lu", 0.6012, 0.4201, 0.4259], ["Zr", 0.194, 0.5058, 0.8525], ["Lu", 0.6038, 0.9897, 0.2417], ["O", 0.8616, 0.5174, 0.9493], ["O", 0.4916, 0.2627, 0.7142], ["O", 0.7446, 0.4347, 0.3029], ["O", 0.2067, 0.3975, 0.1921], ["O", 0.0511, 0.9312, 0.6663], ["O", 0.9533, 0.965, 0.1526], ["O", 0.9035, 0.3831, 0.7269], ["O", 0.754, 0.0953, 0.3173], ["O", 0.5517, 0.9351, 0.4225], ["O", 0.7499, 0.9626, 0.8374], ["Lu", 0.9493, 0.8016, 0.5426], ["Lu", 0.3621, 0.0581, 0.0874], ["Lu", 0.2064, 0.8554, 0.3592], ["Zr", 0.8836, 0.5139, 0.394], ["O", 0.5757, 0.7598, 0.8386], ["O", 0.1961, 0.068, 0.9945], ["O", 0.8158, 0.6933, 0.4161], ["O", 0.9549, 0.1466, 0.9789], ["O", 0.1578, 0.7514, 0.5585], ["O", 0.0173, 0.8319, 0.3646], ["Lu", 0.8971, 0.3266, 0.9122], ["Lu", 0.8855, 0.7817, 0.2243], ["O", 0.2748, 0.9961, 0.477], ["Lu", 0.9338, 0.027, 0.8264], ["O", 0.7089, 0.2701, 0.857], ["Zr", 0.3946, 0.2258, 0.3378], ["Zr", 0.339, 0.7503, 0.0889], ["O", 0.5671, 0.6082, 0.3808], ["O", 0.2408, 0.6813, 0.245], ["O", 0.5099, 0.4625, 0.6009], ["O", 0.479, 0.8807, 0.1057]]}, "run_times": ["r²SCAN and HSE06 on the channel's crystal in our DFT code (8 atoms): 40 s on 16 vCPUs (AMD EPYC).", "melt, quench and vibrations of the glass with PET-MAD, 6 runs (99 atoms): 1,345 to 3,132 s each on 4 vCPUs (AMD EPYC, Intel Xeon).", "r²SCAN relaxation of the glass in our DFT code, 6 runs (99 atoms): 239 to 642 s each on 16 vCPUs (AMD EPYC, Intel Xeon).", "levels of the glass in our DFT code, once with HSE06 and twice with dielectric-dependent PBE0, 6 runs (99 atoms): 578 to 1,385 s each on 16 vCPUs (AMD EPYC, Intel Xeon).", "melt and quench of the insulator on the channel with PET-MAD, 10 runs (214 atoms): 534 to 3,500 s each on 16 vCPUs (AMD EPYC, Intel Xeon).", "r²SCAN relaxation of the stack in our DFT code, 10 runs (214 atoms): 183 to 597 s each on 16 vCPUs (AMD EPYC, Intel Xeon)."]}